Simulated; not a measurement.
{"formula": "Mg5Zr3", "space_group": "Cmmm", "property": "orbital make-up of the electronic states", "method": {"name": "r²SCAN, with Löwdin's projections of the states", "program": "our DFT code", "known_error": "In our tests on 61 crystals, our DFT code and VASP agreed within 0.05 eV on a centre and 1 point on a share nine times in ten, but another choice of orbitals often changes a share by 10 to 60% of itself, and typically moves a centre by 0.1 eV, or by 0.3 for an early metal's d and 0.7 for a metal's p."}, "notes": ["Our DFT code projects the states on free atoms' orbitals, made orthogonal by Löwdin's method, and our own script averages over energy, so counts and shares are approximate.", "A shell's centre is the mean energy of the middle 80% of its filled states, over all its element's atoms, and its marks are the means around their 10% and 90% points. Its count includes its share of the bonds, so a formally empty shell has one too.", "Energies are from the Fermi level, and states are counted down to −17 eV. A shell may have gaps between its marks, so its centre is a mean and needn't be a level. Weight in a distant band can pull a mark far out, and the centre too.", "Densities of states are of both spins, and are converged to about 5%, except beside narrow peaks and in dips. Those at the Fermi level are averaged over about 0.1 eV, so beside a steep edge they take in its tail.", "The rest of the states lies in shells that aren't named, such as most elements' outer s, or in no orbital, as between the atoms. Most metals' empty p shells aren't projected on, so their neighbours' counts and shares take in part of that weight.", "The remaining notes are on the crystal's structure and ground state.", "r²SCAN can give a metal moments that are too large, or that the real one lacks, and can choose the wrong order."], "caution": "The crystal's structure or ground state is in some doubt; see the notes after the results.", "structure": {"cell": {"a": 8.799, "b": 9.166, "c": 4.467}, "sites": [["Mg", "2a", 0, 0, 0], ["Mg", "4e", 0.25, 0.25, 0], ["Mg", "4j", 0, 0.2463, 0.5], ["Zr", "2b", 0.5, 0, 0], ["Zr", "4h", 0.2639, 0, 0.5]], "relaxed_in": "r²SCAN", "starting_structure": "a calculated one from the Alexandria database"}, "values": {"filled_shells": {"Zr 4d": {"electrons_per_atom": 3.6, "centre_eV": -1.22, "lower_mark_eV": -2.8, "upper_mark_eV": -0.3}}, "states_at_the_fermi_level_per_eV_per_atom": 0.66, "mean_states_per_eV_per_atom_in_ranges_from_the_fermi_level": {"−1.5 to 0 eV": 0.84, "−0.3 to 0 eV": 0.66, "0 to 0.3 eV": 0.61, "0 to 1.5 eV": 0.63}, "shares_at_the_fermi_level_percent": {"Zr 4d": 74, "the rest": 26}, "states_at_the_fermi_level_per_eV_per_atom_of_its_element": {"Zr 4d": 1.29}}, "ground_state": {"method": "r²SCAN", "program": "our DFT code", "energy_above_hull_meV_per_atom": 81, "magnetic_order": "antiferromagnetic"}, "notes_on_the_results": {"notes": ["Within 1.5 eV of the Fermi level the density of states, per eV and atom and averaged over about 0.1 eV, is highest (1.11) at −0.55 eV. It stays above half of that from −2.08 to +0.97 eV, which reaches beyond those 1.5 eV. Within 1.5 eV of the Fermi level it is lowest (0.41) at +1.15 eV.", "The remaining notes are on the crystal's structure and ground state.", "Another structure of this formula, one from Alexandria in space group P4/mmm, lies 62 meV per atom below the crystal."]}, "run_times": {"this_property": ["Our DFT code, r²SCAN single point with density of states (16 atoms, 144 k-points, 990-point k-mesh for the density of states, spin-polarised): 4.9 min on 16 vCPUs (Intel Xeon)."]}}